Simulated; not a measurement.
{"formula": "HgCd2S3", "space_group": "Cmc2_1", "property": "infrared spectrum", "method": {"name": "r²SCAN+rVV10, from the harmonic vibrations at Γ and the Born charges, with the response to a field in r²SCAN", "program": "dft", "known_error": "In our tests of r²SCAN on 200 measured infrared and Raman lines of 41 crystals, half of the frequencies were within 1.6% and nine in ten within 7%, soft ones worst, but no intensity was compared with a measurement."}, "notes": ["By symmetry, the optical modes are 8A2, seen in Raman spectra alone; and 9A1 + 7B1 + 9B2, seen in both Raman and infrared spectra.", "Only a few kinds of bond are examined in naming a mode's motion, so it may also stretch others.", "The lines are at their harmonic, transverse frequencies. Stability away from Γ wasn't calculated. Intensities are areas, averaged over directions and for a mole of the formula as it's written. A relative one has the largest as 100, and is null where symmetry forbids the line. Brackets give the direction of the field that is absorbed. Only the main shares of the kinetic energy are given.", "The values leave out spin–orbit coupling.", "The remaining notes are on the crystal's structure and ground state.", "Without spin–orbit coupling, a narrow gap in r²SCAN+rVV10 of a compound of Sb, Te, Hg or Tl can be too wide as well as too narrow."], "caution": "Some of these results are doubtful; see the notes after them.", "values": {"infrared_active_lines": 25, "strongest_line_cm-1": 209, "its_intensity_km_per_mol": 596, "total_intensity_km_per_mol": 1834, "highest_polar_longitudinal_frequency_cm-1": 301, "lines": [{"frequency_cm-1": 28, "symmetry": "A1 (∥ c)", "relative_intensity": 0, "raman_active": true, "kinetic_energy": "Hg 70%, Cd 21%"}, {"frequency_cm-1": 29, "symmetry": "A2", "relative_intensity": null, "raman_active": true, "kinetic_energy": "Hg 64%, Cd 25%"}, {"frequency_cm-1": 41, "symmetry": "B2 (∥ b)", "relative_intensity": 0, "raman_active": true, "kinetic_energy": "Hg 75%, Cd 18%"}, {"frequency_cm-1": 43, "symmetry": "A1 (∥ c)", "relative_intensity": 0, "raman_active": true, "kinetic_energy": "Cd 46%, Hg 44%"}, {"frequency_cm-1": 51, "symmetry": "B1 (∥ a)", "relative_intensity": 0, "raman_active": true, "kinetic_energy": "Cd 49%, Hg 43%"}, {"frequency_cm-1": 53, "symmetry": "B2 (∥ b)", "relative_intensity": 0, "raman_active": true, "kinetic_energy": "Cd 52%, Hg 38%"}, {"frequency_cm-1": 55, "symmetry": "A2", "relative_intensity": null, "raman_active": true, "kinetic_energy": "Cd 71%, Hg 17%"}, {"frequency_cm-1": 59, "symmetry": "A1 (∥ c)", "relative_intensity": 0, "raman_active": true, "kinetic_energy": "Cd 72%, Hg 18%"}, {"frequency_cm-1": 63, "symmetry": "A2", "relative_intensity": null, "raman_active": true, "kinetic_energy": "Cd 88%"}, {"frequency_cm-1": 64, "symmetry": "B1 (∥ a)", "relative_intensity": 0, "raman_active": true, "kinetic_energy": "Cd 88%"}, {"frequency_cm-1": 111, "symmetry": "B2 (∥ b)", "relative_intensity": 0, "raman_active": true, "kinetic_energy": "Cd 63%, Hg 32%"}, {"frequency_cm-1": 116, "symmetry": "A1 (∥ c)", "relative_intensity": 0, "raman_active": true, "kinetic_energy": "Cd 75%, Hg 21%"}, {"frequency_cm-1": 120, "symmetry": "A2", "relative_intensity": null, "raman_active": true, "kinetic_energy": "Cd 82%"}, {"frequency_cm-1": 120, "symmetry": "B1 (∥ a)", "relative_intensity": 0, "raman_active": true, "kinetic_energy": "Cd 83%"}, {"frequency_cm-1": 127, "symmetry": "B2 (∥ b)", "relative_intensity": 0, "raman_active": true, "kinetic_energy": "Cd 88%"}, {"frequency_cm-1": 209, "symmetry": "A1 (∥ c)", "relative_intensity": 100, "raman_active": true, "kinetic_energy": "S 82%", "motion": "stretches Hg–S and Cd–S"}, {"frequency_cm-1": 217, "symmetry": "B2 (∥ b)", "relative_intensity": 94, "raman_active": true, "kinetic_energy": "S 81%, Cd 16%", "motion": "stretches Cd–S and Hg–S"}, {"frequency_cm-1": 219, "symmetry": "B1 (∥ a)", "relative_intensity": 96, "raman_active": true, "kinetic_energy": "S 80%, Cd 17%", "motion": "stretches Cd–S and Hg–S"}, {"frequency_cm-1": 236, "symmetry": "A2", "relative_intensity": null, "raman_active": true, "kinetic_energy": "S 87%", "motion": "stretches Hg–S and Cd–S"}, {"frequency_cm-1": 238, "symmetry": "A1 (∥ c)", "relative_intensity": 0, "raman_active": true, "kinetic_energy": "S 86%", "motion": "stretches Cd–S and Hg–S"}, {"frequency_cm-1": 261, "symmetry": "B2 (∥ b)", "relative_intensity": 2, "raman_active": true, "kinetic_energy": "S 93%", "motion": "stretches Hg–S and Cd–S"}, {"frequency_cm-1": 264, "symmetry": "A1 (∥ c)", "relative_intensity": 3, "raman_active": true, "kinetic_energy": "S 93%", "motion": "stretches Cd–S and Hg–S"}, {"frequency_cm-1": 269, "symmetry": "B1 (∥ a)", "relative_intensity": 1, "raman_active": true, "kinetic_energy": "S 94%", "motion": "stretches Cd–S"}, {"frequency_cm-1": 270, "symmetry": "A2", "relative_intensity": null, "raman_active": true, "kinetic_energy": "S 94%", "motion": "stretches Cd–S"}, {"frequency_cm-1": 273, "symmetry": "B2 (∥ b)", "relative_intensity": 0, "raman_active": true, "kinetic_energy": "S 97%", "motion": "stretches Hg–S"}, {"frequency_cm-1": 275, "symmetry": "B2 (∥ b)", "relative_intensity": 3, "raman_active": true, "kinetic_energy": "S 88%", "motion": "stretches Cd–S"}, {"frequency_cm-1": 275, "symmetry": "A1 (∥ c)", "relative_intensity": 3, "raman_active": true, "kinetic_energy": "S 95%", "motion": "stretches Hg–S and Cd–S"}, {"frequency_cm-1": 276, "symmetry": "A2", "relative_intensity": null, "raman_active": true, "kinetic_energy": "S 88%", "motion": "stretches Cd–S"}, {"frequency_cm-1": 284, "symmetry": "A2", "relative_intensity": null, "raman_active": true, "kinetic_energy": "S 93%", "motion": "stretches Cd–S"}, {"frequency_cm-1": 284, "symmetry": "B1 (∥ a)", "relative_intensity": 0, "raman_active": true, "kinetic_energy": "S 93%", "motion": "stretches Cd–S"}, {"frequency_cm-1": 298, "symmetry": "A1 (∥ c)", "relative_intensity": 0, "raman_active": true, "kinetic_energy": "S 92%", "motion": "stretches Cd–S"}, {"frequency_cm-1": 298, "symmetry": "B2 (∥ b)", "relative_intensity": 0, "raman_active": true, "kinetic_energy": "S 97%", "motion": "stretches Cd–S"}, {"frequency_cm-1": 298, "symmetry": "B1 (∥ a)", "relative_intensity": 1, "raman_active": true, "kinetic_energy": "S 92%", "motion": "stretches Cd–S"}]}, "structure": {"cell": {"a": 12.447, "b": 7.189, "c": 6.767}, "sites": [["Hg", "4a", 0, 0.1678, 0], ["Cd", "8b", 0.1669, 0.3331, 0.4997], ["S", "4a", 0, 0.1683, 0.6216], ["S", "8b", 0.1679, 0.3351, 0.125]], "relaxed_in": "r²SCAN+rVV10", "starting_structure": "a calculated one from the Alexandria database"}, "ground_state": {"method": "r²SCAN+rVV10", "program": "dft", "energy_above_hull_meV_per_atom": 17, "magnetic_order": "none"}, "notes_on_the_results": {"notes": ["The second strongest line, at 219 cm⁻¹, is 96% as strong as the strongest, so a small error could make them change places.", "The Born charges, as means over directions and each element's atoms, are 2.56 for Hg, 2.21 for Cd and −2.33 for S."]}, "run_times": {"this_property": ["r²SCAN+rVV10 finite-difference Γ-point phonons with their ground state (12 atoms, 96 k-points): 2.8 min on 16 vCPUs (AMD EPYC).", "r²SCAN DFPT permittivity and Born charges with their ground state (12 atoms, 96 k-points, 336-point k-mesh for the density and further k-points of its own for the field's response): 2.5 min on 16 vCPUs (AMD EPYC).", "Together these used 84 vCPU-minutes."]}}